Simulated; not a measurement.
{"formula": "Sr2Mg2Al15", "space_group": "R-3m", "property": "optical response and colour of a metal", "method": {"name": "r²SCAN", "program": "dft", "known_error": "In our tests on 21 metals, its reflectance near 633 nm missed the measured one by 4 percentage points in the median, but by 19 to 28 in copper, TiN and AuAl₂, and in an earlier test by 38 in VN."}, "notes": ["The spectrum is that of independent particles, without local fields or spin–orbit coupling. The free electrons' damping isn't calculated, but taken as 0.1 eV. The transitions between bands are smeared by 0.1 eV, and their lifetimes, which would smooth peaks and dips, are left out.", "A reflectance is a flat surface's at normal incidence, and the colour is that of its mirror reflection in daylight. They and ε are means over polarisations. The film is free-standing and has that mean ε, and the sunlight is AM1.5G. The sphere is far smaller than the wavelength, and a value for a range is a mean over photon energy. The dip is the lowest clear local minimum from 390 to 750 nm, and its place is only rough.", "The lowest plasmon is taken as the first energy at which ε₁ rises through zero with an ε₂ under 2, or under 5 if that zero is sharp. The strongest peak of energy loss can lie far higher. Over 8 eV ε₁ often grazes zero, so the plasmon can be many eV wide, and another zero could have counted. Its energy hasn't been tested against measurement."], "values": {"unscreened_plasma_energy_of_free_electrons_eV": 5.02, "least_unscreened_plasma_energy_over_polarisations_eV": 4.74, "polarisation_of_plasmon_and_onset": "along c", "lowest_plasmon_eV": 13.68, "interband_onset_eV": null, "reflectance_percent": {"450 nm": 79, "550 nm": 78, "633 nm": 78, "650 nm": 78}, "permittivity_at_633_nm": {"ε1": -28, "ε2": 30}, "dip_in_reflectance": {"wavelength_nm": 700, "reflectance_percent": 77}, "interband_ε2": {"0.5 eV": 203, "0.75 eV": 99, "1 eV": 69, "1.25 eV": 51, "1.5 eV": 43, "2 eV": 29, "3 eV": 11, "5 eV": 2.6}, "plasmonic_quality_−ε1/ε2_at_633_nm": 0.91, "colour_CIELAB": {"L*": 91, "a*": 0, "b*": -1, "C*": 1}, "sunlight_absorbed_by_an_opaque_piece_percent": 20, "daylight_through_a_10_nm_film_percent": 12, "width_of_hyperbolic_range_eV": 0.0, "absorption_of_a_small_sphere_in_water_um2_per_um3": {"400 to 700 nm": 6.8, "700 to 1350 nm": 2.1}, "mean_interband_ε2_from_800_to_2500_nm": 81}, "structure": {"cell": {"a": 9.546, "c": 14.017}, "sites": [["Sr", "6c", 0, 0, 0.3464], ["Mg", "6c", 0, 0, 0.1023], ["Al", "9d", 0.5, 0, 0.5], ["Al", "18f", 0.29, 0, 0], ["Al", "18h", 0.1655, 0.8345, 0.4859]], "relaxed_in": "r²SCAN", "starting_structure": "a calculated one from the Alexandria database"}, "ground_state": {"method": "r²SCAN", "program": "dft", "energy_above_hull_meV_per_atom": 27, "magnetic_order": "none"}, "notes_on_the_results": {"notes": ["The free electrons' plasma energy is 5.02 eV (4.7 across c and 5.6 along c). The plasmon is given for light polarised along c, where the crystal conducts best. With the transitions between bands, the lowest plasmon lies at 13.68 eV, where that polarisation's ε₁ rises through zero and ε₂, with the free electrons' part, is 0.07.", "For light polarised along c, the ε₂ of the transitions between bands is already over 1 at 0.3 eV, the lowest energy that is looked at, so no onset is given. A clear window, in which it stays under 1 just above the plasmon, is looked for only where the plasmon lies under 5 eV.", "At 633 nm, depending on the polarisation, it reflects 75% across c and 84% along c, a contrast of 10 points by the unrounded values.", "The absorption of a small sphere of it in water has no strong, clear peak between 0.5 and 5 eV, but rises to 80 μm² per μm³ by 5 eV. The sphere's plasmon needs ε₁ near −3.5 and a small ε₂."]}, "run_times": {"this_property": ["r²SCAN single point with independent-particle optics (19 atoms, 175 k-points, 116 empty bands, k·p interpolation between the k-points): 27 min on 4 vCPUs (AMD EPYC)."]}}